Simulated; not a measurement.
{"formula": "HfPdAu", "space_group": "C2/m", "property": "Mössbauer parameters", "of": {"nucleus": "197Au"}, "method": {"name": "r²SCAN", "program": "dft", "known_error": "Those of linear gold(I) were 11 to 38% too small, and those of square-planar gold(III) up to 1.9 mm/s off, most of all where the measured one is near zero."}, "notes": ["Spin–orbit coupling is left out, which can move the gradients at and beside Hf and Au. In our tests it moved some heavy elements' by next to nothing, and Bi's in Bi₂Se₃ by over half.", "The line was fitted to shifts from −1.47 to +2.45 mm/s, so one outside that range may be further off."], "values": {"sites": {"Au": {"isomer_shift_mm_per_s": null, "quadrupole_splitting_mm_per_s": -1.99, "Vzz_1e21_V_per_m2": -18.6, "asymmetry": 0.21, "Vzz_axis": "along its bonds to Hf and Pd"}}}, "structure": {"cell": {"a": 9.318, "b": 3.497, "c": 6.957, "beta": 111.69}, "sites": [["Hf", "2a", 0, 0, 0], ["Hf", "2c", 0, 0, 0.5], ["Pd", "4i", 0.3402, 0, 0.1687], ["Au", "4i", 0.3339, 0, 0.6713]], "relaxed_in": "r²SCAN", "starting_structure": "a calculated one from the Alexandria database"}, "ground_state": {"method": "r²SCAN", "program": "dft", "energy_above_hull_meV_per_atom": 12, "magnetic_order": "none"}, "notes_on_the_results": {"notes": ["The parameters are for atoms at rest. Velocities are for the γ ray of 77.3 keV. The splitting has the sign of eQVzz, for the ground level's tabulated quadrupole moment Q of +547 mb (Stone, IAEA, INDC(NDS)-0833, 2021).", "At Au the isomer shift comes out as +4.78 mm/s.", "By Löwdin's projections in the DFT code, Au's d orbitals hold 9.53 electrons, and dxy + dx²−y² − (dxz + dyz)/2 − dz² is +0.03, with z along the axis of Vzz. These counts move charge from anions to cations, so they compare only between sites with like neighbours, and to about 0.03 electron. A positive imbalance makes Vzz more positive, but uneven p orbitals, which aren't counted, often outweigh it.", "The isomer shift is against a source in Pt, from the density at the nucleus by a straight line that is fitted to the measured shifts of 12 sites. It misses those by nearly a fifth of their range, so the shift isn't given as a value.", "The remaining notes are on the crystal's structure and ground state.", "The crystal lies 12 meV per atom above another structure of this formula, one from OQMD in space group I4mm."]}, "run_times": {"this_property": ["r²SCAN single point with electric field gradients (6 atoms, 3,840 k-points): 41 s on 16 vCPUs (Intel Xeon).", "r²SCAN single point with electric field gradients on a coarser k-mesh as a check (6 atoms, 1,728 k-points): 88 s on 4 vCPUs (Intel Xeon).", "r²SCAN single point (6 atoms, 945 k-points): 55 s on 4 vCPUs (Intel Xeon).", "Together these used 20 vCPU-minutes."]}}